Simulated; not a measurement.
{"formula": "CaTiO3", "space_group": "I4/mcm", "property": "refractive index and optical absorption", "method": {"name": "r²SCAN by independent particles, moved to HSE06's gap, without excitons, local fields, phonons or spin–orbit coupling", "program": "dft", "known_error": "In our tests on 54 crystals with direct gaps over 1.2 eV, it missed the refractive index measured below the gap by 3% on average, while Abbe numbers were about a quarter too high, and absorption near the edge was often only half the measured."}, "notes": ["The onsets share the error of HSE06's gap. In our tests on 25 oxides of early transition metals to which it gave 2 to 4 eV, HSE06 missed the measured gap, mostly an edge of absorption, by 0.4 eV on average, and was usually too wide.", "Coordinates of k are in the reciprocal axes of the conventional cell.", "The remaining notes are on the crystal's structure and ground state.", "The gap in r²SCAN is typically 20 to 30% too narrow, by our tests."], "structure": {"cell": {"a": 5.362, "c": 7.778}, "sites": [["Ca", "4b", 0, 0.5, 0.25], ["Ti", "4c", 0, 0, 0], ["O", "4a", 0, 0, 0.25], ["O", "8h", 0.1914, 0.6914, 0]], "relaxed_in": "r²SCAN", "starting_structure": "a calculated one from the Materials Project"}, "values": {"refractive_index_at_long_wavelengths": 2.23, "electronic_permittivity": 4.97, "refractive_index_at_589_nm": 2.32, "birefringence_at_long_wavelengths": 0.005, "birefringence_at_589_nm": 0.002, "abbe_number": 19, "onset_of_direct_absorption_at_1_per_μm_eV": 3.99, "onset_above_band_gap_eV": 0.15, "onset_of_direct_absorption_at_10_per_μm_eV": 4.18, "direct_absorption_at_589_nm_per_μm": 0, "efficiency_of_an_ideal_solar_cell_0.5_μm_thick_by_direct_absorption_percent": 0.0}, "measured": ["Measured on CaTiO3 (perovskite, Pnma): electronic permittivity 6.3.", "Measured on CaTiO3 (Pnma): electronic permittivity 6 (from n squared).", "Measured on CaTiO3 (Pnma): electronic permittivity 6 (300 K).", "Measured on CaTiO3 (perovskite, Pnma): refractive index 2.38 (at 589 nm, single value).", "Measured on CaTiO3 (perovskite, orthorhombic, Pnma): refractive index 2.4 (at 589 nm, mean index).", "Measured on CaTiO3 (perovskite, Pnma): refractive index 2.34 (at 589 nm).", "Measured on CaTiO3 (perovskite, orthorhombic, Pnma): size of the birefringence 0.002 (single crystal, at 589 nm).", "Measured on CaTiO3 (perovskite, Pnma): size of the birefringence 0.017 (at 589 nm)."], "ground_state": {"method": "r²SCAN", "program": "dft", "energy_above_hull_meV_per_atom": 18, "magnetic_order": "none"}, "notes_on_the_results": {"notes": ["Every transition is moved up by 1.12 eV, which makes the least direct gap 3.86 eV, as in HSE06. That is also its band gap, to within 0.02 eV.", "The transition across r²SCAN's least direct gap, at a point near k = (0.25, 0.25, 0), is forbidden or nearly so: its Kane energy 2|p|²/m is under 0.01 eV. The first transition at that point whose mean Kane energy is 1 eV or more lies 0.49 eV higher.", "The polarisations' onsets lie close together: their spread, from where one reaches 1 per μm to where all do, is 0.07 eV.", "Up to 11 eV, the mean ε₂, smoothed, has peaks of 9.1 at 6.0 eV and 5.8 at 9.7 eV.", "The remaining notes are on the crystal's structure and ground state.", "The crystal lies 18 meV per atom above another structure of this formula, a measured one (COD 1567488) in space group Pnma."]}, "run_times": {"this_property": ["HSE06 single point with band energies (10 atoms, 75 k-points, bands at 3 k-points): 24 s on 16 vCPUs (AMD EPYC).", "r²SCAN single point with independent-particle optics, 2 runs (10 atoms, 144 k-points): 12 s (1 k-point for the optics, 36 empty bands) and 3.2 min (47 empty bands) on 4 vCPUs (Intel Xeon).", "Together these used 20 vCPU-minutes."]}}